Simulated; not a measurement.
{"formula": "SrFe4Ge6", "space_group": "I-42m", "property": "magnetic ground state among collinear orders", "method": {"name": "r²SCAN", "program": "dft", "known_error": "On metals of V to Ni other than oxides and halides in our tests, it told rightly whether a magnet has a net moment or is an antiferromagnet in 82 of 96, made strong magnets' net moments 14% too large on average, and gave moments to 13 of 22 that have no magnetic order. Its competing phases and elements may have used any of our builds. Put on one zero, their energies agreed within 0.13 meV per atom in nine of ten, but about one magnetic run in fifty ended in another state."}, "notes": ["The moments are spins alone, and a site's is that within a sphere whose radius is about 0.4 of its atom's shortest bond.", "A label such as Ge2 counts that element's sites, in the structure's order.", "r²SCAN puts the magnetic metals Cr, Fe and Co too low in energy beside many of their compounds, so one that has been made can seem unstable, most of all where that element is among its competing phases.", "Plain r²SCAN's moments in the antiferromagnetic metals that we tested were about right where the measured ones are large, but 1 to 2 μB too high where those are about 2 μB or less. Plain r²SCAN also gives moments, small or large, to many metals that have no magnetic order."], "caution": "Some of these results are doubtful; see the notes after them.", "values": {"magnetic_order": "antiferromagnetic", "kind_of_order_is_decided_in_this_method": true, "net_moment_μB_per_formula_unit": 0.0, "list_of_orders": [{"order": "the ground state's order (spins opposed in none of the Fe–Fe pairs at 2.46 Å, half at 4.41 Å, all at 4.61 Å and half at 4.65 Å)", "energy_meV_per_magnetic_atom": -113}, {"order": "spins opposed in half of the Fe–Fe pairs at 2.46 Å, half at 4.41 Å, half at 4.61 Å and none at 4.65 Å", "energy_meV_per_magnetic_atom": -87}, {"order": "spins opposed in half of the Fe–Fe pairs at 2.46 Å, half at 4.41 Å, half at 4.61 Å and all at 4.65 Å", "energy_meV_per_magnetic_atom": -75}, {"order": "spins opposed in half of the Fe–Fe pairs at 2.46 Å, half at 4.41 Å, half at 4.61 Å and half at 4.65 Å", "energy_meV_per_magnetic_atom": -73}, {"order": "spins opposed in all of the Fe–Fe pairs at 2.46 Å, all at 4.41 Å, all at 4.61 Å and none at 4.65 Å", "energy_meV_per_magnetic_atom": -27}, {"order": "parallel spins (0.7 μB on Fe)", "energy_meV_per_magnetic_atom": 0}]}, "structure": {"cell": {"a": 6.393, "c": 8.784}, "sites": [["Sr", "2a", 0, 0, 0], ["Fe", "8i", 0.1541, 0.1541, 0.4131], ["Ge", "4c", 0, 0.5, 0], ["Ge", "8i", 0.1901, 0.1901, 0.6996]], "relaxed_in": "r²SCAN", "starting_structure": "a calculated one from the Alexandria database"}, "ground_state": {"method": "r²SCAN", "program": "dft", "energy_above_hull_meV_per_atom": 166}, "notes_on_the_results": {"notes": ["By their coarse meshes of k-points, the list's energies can be several meV off.", "Spins are parallel out to 2.79 Å, and opposed in half of the Fe–Fe pairs at 4.46 Å and in all at 4.68 Å. The spins form (110) layers 1.4 to 1.7 Å apart, three up and three down.", "This is the lowest state found from 17 collinear starts. The list's distances and energies, per Fe, are from rougher runs with fewer k-points, on the structure relaxed from parallel spins. With the two compared states relaxed and with the full k-points, this state lies 136 meV per Fe below parallel spins. The list leaves out further states, from −72 up.", "In its magnetic order, a distortion strains the crystal by up to 0.4% and shifts atoms by up to 0.04 Å, which is averaged out in the structure that is given."]}}